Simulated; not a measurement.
{"formula": "GdAlO3", "space_group": "Pnma", "property": "the electronic and static permittivities, Born charges and optical vibrations at Γ", "method": {"name": "the dielectric response, starting from the crystal as relaxed in PBE+D3", "program": "our DFT code", "run_in": "PBE+D3", "as_run": ["Our DFT code calculated the response to a field and the vibrations at Γ by perturbation theory in PBE+D3, for the relaxed crystal, in its magnetic order."], "by_quantity": ["birefringence: PBE+D3, of the electrons alone, at long wavelengths; in size", "refractive index: PBE+D3, of the electrons alone, at long wavelengths"], "in_general": "Perturbation theory gives the electronic permittivity and, except in most magnets, the Born charges. Where it can't take the ground state's functional, another stands in. Harmonic vibrations give the ions' part. Against measurements, r²SCAN's electronic permittivity was typically 5% off (HSE06's 2%), at worst 31% high or 66% low, and the top frequency 3%. Across 120 crystals, r²SCAN's static permittivity was typically 4% off below 20, and 21% above. Our DFT code gives the electrons' response and force constants. A repeat uses VASP. Our own scripts take slopes where runs give only forces or Berry phases, impose symmetry and sum rules, find the modes, and apply Gonze and Lee's formulas."}, "notes": ["Our DFT code calculated the response to a field and the vibrations at Γ by perturbation theory in PBE+D3, for the relaxed crystal, in its magnetic order."], "structure": {"cell": {"a": 5.321, "b": 7.453, "c": 5.248}, "sites": [["Gd", "4c", 0.042, 0.25, 0.4906], ["Al", "4a", 0, 0, 0], ["O", "4c", 0.484, 0.25, 0.5763], ["O", "8d", 0.2126, 0.5404, 0.713]], "relaxed_in": "PBE+D3", "starting_structure": "a measured one from the Crystallography Open Database"}, "values": {"electronic_permittivity": 4.52, "static_permittivity": 20.2, "refractive_index": 2.127, "birefringence": 0.032, "lowest_optical_vibration_at_Γ_in_cm⁻¹": 94, "highest_vibration_at_Γ_without_the_longitudinal_shift_in_cm⁻¹": 726, "highest_vibration_at_Γ_with_the_longitudinal_shift_in_cm⁻¹": 726}, "notes_on_the_results": {"notes": ["Electronic permittivity ε∞, with the ions held: 4.52 along a, 4.46 along b and 4.59 along c, with a mean of 4.52. Well below the gap and above the vibrations, the mean gives a refractive index of 2.127, and the birefringence is 0.032.", "Born charges in e, as means over directions: Gd +4.12, Al +2.98, O1 −2.37 (principal values −2.66, −2.36 and −2.11), O2 −2.37.", "Static permittivity, with the ions free and the cell held: 20.6 along a, 19.4 along b and 20.6 along c, with a mean of 20.2. Of the 15.7 that the ions add to the mean, 3.40 comes from the vibration at 202 cm⁻¹ (kinetic energy 51% O, 31% Gd and 18% Al), 3.32 from that at 196 cm⁻¹ (54% O, 30% Gd and 16% Al) and 3.28 from that at 201 cm⁻¹ (49% O, 34% Gd and 18% Al). The lowest vibration that adds 0.1 or more is at 123 cm⁻¹ (93% Gd), and adds 0.10. The polar vibrations' mean frequency, weighted by what each adds and taken over inverse squares, is 226 cm⁻¹.", "Optical vibrations at Γ, without the longitudinal shift, run from 94 to 726 cm⁻¹, and number 57. The lowest one's kinetic energy is 96% Gd, and the highest one's 100% O. With the field that a long polar wave brings, the polar vibrations reach 722 cm⁻¹ at most, so the highest frequency is still the 726 of one that isn't polar."]}, "run_times": {"this_calculation": ["Our DFT code, PBE+D3 DFPT Γ-point phonons, permittivity and Born charges with their ground state (20 atoms, 54 k-points, 96-point k-mesh for the field's response in a reduced basis, spin-polarised): 4.3 min on 16 vCPUs (AMD EPYC)."]}}